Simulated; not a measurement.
{"material": "amorphous Al₅₁Ca₄₉ oxide", "nominal_atomic_percent": {"Al": 22.62, "Ca": 21.73, "O": 55.65}, "how_its_cells_were_made": "The learned potential PET-MAD-S 1.6 cooled 6 melts of about 97 atoms (starting temperature 3200 to 3800 K) at 71 to 83 K/ps, with its pressure corrected to DFT's, to 45% of their starting temperature, and then to 300 K in a few ps. VASP, in r²SCAN+rVV10 without spin, then relaxed each glass's atoms and volume at 0 K. Springs kept the hot anions from pairing. So fast a quench leaves more disorder than a real glass has, and the composition may really crystallise or unmix.", "cell": "Number 3 of 6. One cell's values scatter about the glass's.", "atoms_in_the_cell": {"Al": 22, "Ca": 22, "O": 55}, "structure": {"method": "A learned potential's quench, last relaxed in r²SCAN+rVV10 by our DFT code.", "cubic_cell_side_angstrom": 10.906, "positions_angstrom": {"Al": [[1.43, 5.58, 0.92], [2.52, 7.96, 7.22], [7.84, 9.29, 6.58], [2.61, 9.49, 9.71], [1.92, 2.64, 0.93], [6.9, 0.68, 1.28], [3.25, 9.98, 4.42], [9.91, 3.68, 4.61], [4.75, 1.81, 6.17], [2.91, 3.91, 6.9], [1.41, 0.12, 2.79], [7.47, 3.5, 10.56], [8.36, 5.86, 8.74], [10.71, 7.59, 2.42], [10.84, 10.02, 0.47], [5.45, 5.92, 3.15], [5.56, 5.06, 8.7], [9.68, 1.03, 6.48], [9.49, 4.95, 1.73], [6.24, 8.26, 3.85], [3.57, 6.9, 9.73], [0.38, 5.55, 6.87]], "Ca": [[7.42, 3.18, 6.87], [9.96, 8.29, 8.93], [3.97, 2.76, 3.39], [7.91, 8.01, 1.27], [6.09, 8.43, 9.82], [1.92, 5.54, 4.15], [9.65, 2.0, 1.37], [0.41, 9.14, 5.86], [4.51, 1.8, 9.12], [8.88, 6.65, 4.87], [4.93, 9.95, 7.18], [9.33, 10.36, 3.66], [4.33, 4.38, 0.48], [3.82, 0.18, 0.95], [7.16, 3.24, 3.27], [3.58, 7.92, 2.17], [0.45, 0.88, 9.1], [7.86, 0.39, 9.17], [10.79, 4.15, 9.44], [1.61, 1.6, 5.73], [5.21, 6.56, 6.11], [6.25, 0.18, 4.11]], "O": [[4.77, 9.26, 3.75], [8.28, 4.1, 5.04], [2.16, 1.61, 2.34], [7.58, 1.79, 0.02], [10.77, 0.07, 1.97], [0.25, 0.23, 7.01], [5.79, 7.3, 2.09], [1.51, 6.81, 6.42], [10.54, 8.39, 3.94], [10.03, 5.95, 8.05], [8.03, 4.15, 1.19], [9.83, 10.45, 10.01], [6.91, 5.58, 7.7], [4.04, 0.55, 5.15], [2.69, 9.88, 2.56], [5.42, 1.17, 2.13], [3.34, 2.22, 7.24], [9.3, 6.48, 2.53], [6.63, 6.5, 4.36], [2.72, 3.68, 5.16], [8.0, 1.05, 2.64], [6.72, 10.1, 0.33], [5.89, 1.26, 7.39], [1.44, 10.71, 4.49], [1.55, 8.69, 8.52], [3.99, 7.55, 8.08], [3.97, 6.36, 4.0], [5.88, 3.64, 9.73], [10.76, 5.11, 5.25], [1.55, 10.41, 10.75], [8.12, 7.21, 9.83], [9.26, 8.28, 6.68], [1.39, 6.8, 2.2], [10.31, 2.08, 5.2], [9.08, 1.86, 7.88], [10.06, 3.7, 2.85], [4.32, 4.79, 7.49], [10.31, 8.45, 0.95], [2.27, 4.23, 1.7], [8.47, 10.81, 5.79], [1.32, 4.23, 7.6], [3.9, 10.54, 9.18], [2.99, 9.04, 5.95], [3.53, 8.35, 10.72], [5.34, 4.34, 2.47], [2.41, 5.79, 10.39], [7.59, 9.15, 3.23], [5.75, 2.59, 4.99], [0.5, 2.44, 10.83], [3.4, 2.33, 0.03], [7.03, 9.52, 8.13], [6.4, 8.75, 5.68], [10.7, 5.23, 0.49], [8.52, 4.23, 9.39], [5.12, 6.14, 10.0]]}}, "density": {"method": "The volume that VASP's r²SCAN+rVV10 gave after the learned potential's quench.", "known_error": "It was 4% from the measured density (root mean square) in 45 oxide glasses and dense films.", "g_per_cm3": 3.01}, "thermal_conductivity": {"method": "Calculated by the harmonic theory of Allen and Feldman, in r²SCAN+rVV10 without spin, by our plane-wave PAW DFT code. That relaxed the cell's atoms again at its volume, to 0.003 eV/Å, and found its force constants by perturbation theory, at 500 eV and Γ. They were interpolated to 4×4×4 wavevectors, with the long-ranged forces of the Born charges. A mode's diffusivity sums its couplings to the others by the heat flux, and we gave that sum's delta function a Gaussian's standard deviation of 1.2 meV, which is four spacings of the lower half of the modes. The modes have Bose–Einstein statistics, and the structure is frozen at every temperature. Anharmonicity, the long free paths of sound waves, any electrons' heat and a film's interfaces are left out.", "known_error": "It usually reads low, and it failed its check on films. For about 55 bulk oxide glasses at room temperature, it gave a median 0.8 of the measured value, and 0.65 to 1.1 for eight in ten. About a quarter of those were measured as diffusivities, which we multiplied by our own heat capacities. For 19 oxide and nitride films the median was 0.8 too, but that range was 0.5 to 1.6, and it predicted the changes between one laboratory's films no better than assuming none. In–Zn and In–Ga–Zn oxides read 0.45 to 0.75, and no oxide of Hf or Zr could be checked. Other temperatures are nearly unchecked, and the cold values can be much lower still, as Si₃N₄'s was at 100 K.", "at_300_k_w_per_m_k": 1.11, "along_x_y_and_z_at_300_k_w_per_m_k": [1.11, 1.14, 1.08], "by_temperature_w_per_m_k": {"100 K": 0.561, "150 K": 0.792, "200 K": 0.941, "250 K": 1.04, "300 K": 1.11, "400 K": 1.2, "500 K": 1.25, "600 K": 1.27}}, "dielectric_response": {"method": "Perturbation theory in r²SCAN+rVV10 by our DFT code, on a shifted 2×2×2 mesh, with the ions' part from the harmonic modes at Γ. One soft mode can dominate that part in a cell.", "known_error": "These weren't themselves checked against measurements. In 356 oxide cells both constants were a median 2% above those of a method in VASP, whose static constant erred by about 25% against measured oxides. That one was 1.6 to 1.8 times too high for five of nine films with much La or Zr, and only 0.4 to 0.6 of the four highest measured constants, those of Nb₂O₅, SrTa₂O₆, LaLuO₃ and a bismuth borate.", "electronic_dielectric_constant": 2.97, "static_dielectric_constant": 10.7, "mean_born_charges_e": {"Al": 2.49, "Ca": 2.33, "O": -1.93}}, "run_times": ["r²SCAN+rVV10 relaxation, perturbation theory with a field and Allen–Feldman sums in our DFT code (99 atoms): 401 s on 16 vCPUs (AMD EPYC)."]}